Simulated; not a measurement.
{"formula": "ScCu4In", "space_group": "F-43m", "property": "Seebeck coefficient against doping and temperature", "of": {"carriers": "holes"}, "method": {"name": "Boltzmann equation at a constant relaxation time, on r²SCAN's bands with spin–orbit coupling", "program": "The DFT code and BoltzTraP2 26.3.1", "known_error": "In our tests on six undoped semimetals at 300 K, it had the wrong sign in four, and missed the measured coefficients by 9 to 177 μV/K. In later tests with the DFT code on ScAs and WSi₂, whose bands overlap by over 1 eV, it had the right signs, and missed their small coefficients by up to 7 μV/K. Our only test on a doped crystal whose bands overlap by over 0.1 eV in r²SCAN was Cu₃SbSe₄, which is really a semiconductor, and there it missed measured coefficients by up to 340 μV/K."}, "notes": ["BoltzTraP2 interpolated the bands from 625 k-points that symmetry leaves distinct, and misses further points near the edges by about 1 meV.", "Each mass is that of one parabolic band with as many holes and the same conductivity or Seebeck coefficient. Those are of the holes alone, and count the undoped crystal's own among them.", "While one sign of carrier conducts, the coefficient depends on how the relaxation time changes with energy, and not on its length. The second set of values has scattering in proportion to the density of states, which in doped crystals missed measurements by more, nearly always falling short, and sometimes had the wrong sign. Among undoped semimetals it had the measured sign in CoSi, NbP, NbAs, TaAs and ScAs, but on r²SCAN's bands not in Fe₂VAl.", "Doping only moves the Fermi level in the static crystal's bands, which is crude at 10²¹ per cm³. Phonon drag and polarons are left out, and whether the crystal can be so doped or so heated isn't calculated."], "caution": "Some of these results are doubtful; see the notes after them.", "values": {"net_doping_per_cm3": [1e+18, 1e+19, 1e+20, 1e+21], "seebeck_coefficient_microvolt_per_K": {"300 K": [19, 20, 28, 44], "600 K": [21, 23, 35, 81], "900 K": [20, 21, 34, 97]}, "seebeck_coefficient_with_scattering_by_density_of_states_microvolt_per_K": {"300 K": [-82, -81, -68, 8], "600 K": [-75, -76, -81, -37], "900 K": [-52, -53, -59, -65]}, "conductivity_over_relaxation_time_1e18_per_ohm_m_s": {"300 K": [38, 38, 40, 72], "600 K": [44, 45, 46, 74], "900 K": [54, 54, 55, 78]}, "undoped_seebeck_coefficient_microvolt_per_K": {"300 K": 19, "600 K": 21, "900 K": 20}, "undoped_seebeck_coefficient_with_scattering_by_density_of_states_microvolt_per_K": {"300 K": -82, "600 K": -75, "900 K": -52}, "undoped_conductivity_over_relaxation_time_1e18_per_ohm_m_s": {"300 K": 38, "600 K": 44, "900 K": 54}, "undoped_carriers_of_each_sign_per_cm3": {"300 K": 1.8e+20, "600 K": 2.3e+20, "900 K": 3.2e+20}, "fermi_level_below_the_valence_band_top_eV": {"300 K": [0.05, 0.05, 0.07, 0.17], "600 K": [0.02, 0.02, 0.04, 0.16], "900 K": [-0.01, 0.0, 0.01, 0.13]}, "conductivity_mass_in_electron_masses": {"300 K": [0.47, 0.47, 0.47, 0.5], "600 K": [0.49, 0.49, 0.49, 0.52], "900 K": [0.52, 0.52, 0.53, 0.55]}, "seebeck_mass_in_electron_masses": {"300 K": [2.1, 2.1, 2.1, 2.3], "600 K": [2.3, 2.3, 2.3, 2.6], "900 K": [2.5, 2.5, 2.5, 2.7]}, "highest_power_factor_over_relaxation_time_1e10_W_per_m_K2_s": {"300 K": 14, "600 K": 48, "900 K": 73}, "doping_at_that_power_factor_per_cm3": {"300 K": 1e+21, "600 K": 1e+21, "900 K": 1e+21}, "seebeck_coefficient_at_that_power_factor_microvolt_per_K": {"300 K": 44, "600 K": 81, "900 K": 97}, "overlap_of_these_bands_eV": 0.33}, "structure": {"cell": {"a": 7.014}, "sites": [["Sc", "4a", 0, 0, 0], ["Cu", "16e", 0.6252, 0.6252, 0.6252], ["In", "4c", 0.25, 0.25, 0.25]], "relaxed_in": "r²SCAN", "starting_structure": "a calculated one from the Materials Project"}, "ground_state": {"method": "r²SCAN", "program": "dft", "energy_above_hull_meV_per_atom": 0, "magnetic_order": "none"}, "notes_on_the_results": {"notes": ["The undoped crystal's own electrons and holes change the coefficient by 10 μV/K or more up to 10²¹ per cm³ at 300 K, up to 10²¹ at 600 K and up to 10²¹ at 900 K, and the second set's often at heavier doping and lower temperature too. Those values hang on the overlap, and on giving electrons and holes the same relaxation time. r²SCAN can close a real gap. HSE06 gives these bands no gap.", "The bands have an overlap of 0.33 eV, against an overlap of 0.33 eV without spin–orbit coupling. A narrow gap or an overlap can change much with the method, and these results with it.", "Within 0.3 eV of their top, the valence bands have maxima at W (6 valleys). Valleys with a barrier of under 15 meV between them count as one.", "If the real crystal has a gap, even HSE06 may leave it too narrow or closed, since the structure was relaxed without one, which can move the bonds that set it.", "The undoped values hang on the overlap, and the coefficient above all on the assumption that electrons and holes have the same relaxation time. At 300, 600 and 900 K the two sets disagree even in its sign, so the bands alone don't settle it.", "The highest power factor is sought among the dopings of 10¹⁷ to 10²¹ per cm³ that give the coefficient the carriers' own sign, and leave the Fermi level within 0.5 eV of the overlap. At 300, 600 and 900 K it is still rising at one of those limits. At 300, 600 and 900 K its coefficient is under 100 μV/K in size, so the carriers' own conduction of heat would leave a poor thermoelectric."]}, "run_times": {"this_property": ["r²SCAN+SOC single point with band energies (6 atoms, 9×9×9 k-mesh, bands at 22 k-points): 32 s on 4 vCPUs (AMD EPYC).", "r²SCAN+SOC single point with band energies, 3 runs (6 atoms, 9×9×9 k-mesh): from 19 s (bands at 135 k-points) to 32 s (bands at 254 k-points) on 16 vCPUs (AMD EPYC), summing to 79 s.", "BoltzTraP2, band interpolation and Boltzmann transport (6 atoms, 14 bands, 625 irreducible k-points): 29 s on 4 vCPUs (Intel Xeon).", "BoltzTraP2, band interpolation and search for valleys (6 atoms, 14 bands, 625 irreducible k-points): 25 s on 4 vCPUs (Intel Xeon).", "Together these used 27 vCPU-minutes."]}}